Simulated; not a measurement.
{"formula": "C16H15N3O5", "space_group": "P-1", "property": "band gap", "method": {"name": "HSE06, without phonons or spin–orbit coupling, but for the values that name the coupling", "program": "dft", "known_error": ""}, "notes": ["HSE06's band edges were sought on its k-mesh, at points where the ground state's bands lie at or near their edges, and where its own levels pointed to a narrower gap. So a place that symmetry doesn't fix is usually taken from those bands, and is only rough.", "Coordinates of k are in the reciprocal axes of the conventional cell."], "structure": {"cell": {"a": 8.145, "b": 8.351, "c": 11.735, "alpha": 81.17, "beta": 71.32, "gamma": 76.14}, "sites": [["C", "2i", 0.0767, 0.4978, 0.3288], ["C", "2i", 0.0897, 0.1788, 0.6198], ["C", "2i", 0.1542, 0.3207, 0.3228], ["C", "2i", 0.1219, 0.4585, 0.6505], ["C", "2i", 0.1705, 0.6144, 0.3205], ["C", "2i", 0.1639, 0.4601, 0.7684], ["C", "2i", 0.1776, 0.3164, 0.8461], ["C", "2i", 0.1836, 0.6057, 0.8019], ["C", "2i", 0.1949, 0.2934, 0.598], ["C", "2i", 0.2135, 0.316, 0.9543], ["C", "2i", 0.2167, 0.6028, 0.9113], ["C", "2i", 0.2352, 0.4598, 0.988], ["C", "2i", 0.363, 0.5975, 0.3001], ["C", "2i", 0.4086, 0.105, 0.2751], ["C", "2i", 0.3755, 0.2462, 0.5419], ["C", "2i", 0.4078, 0.0311, 0.1661], ["H", "2i", 0.0452, 0.9532, 0.6116], ["H", "2i", 0.1618, 0.2018, 0.8222], ["H", "2i", 0.1724, 0.72, 0.7448], ["H", "2i", 0.1792, 0.5549, 0.5867], ["H", "2i", 0.2234, 0.2023, 1.0123], ["H", "2i", 0.2676, 0.9629, 0.5673], ["H", "2i", 0.2628, 0.4633, 0.0717], ["H", "2i", 0.2735, 0.0295, 0.1677], ["H", "2i", 0.3373, 0.0439, 0.3588], ["H", "2i", 0.3835, 0.6974, 0.3404], ["H", "2i", 0.421, 0.4787, 0.338], ["H", "2i", 0.431, 0.6074, 0.2031], ["H", "2i", 0.4731, 0.0979, 0.0828], ["H", "2i", 0.4807, 0.9031, 0.1659], ["H", "2i", 0.5423, 0.1011, 0.2769], ["O", "2i", 0.0621, 0.2167, 0.3603], ["O", "2i", 0.0886, 0.7775, 0.3325], ["O", "2i", 0.1848, 0.8875, 0.8909], ["O", "2i", 0.2719, 0.7517, 0.0408], ["O", "2i", 0.3289, 0.2813, 0.2723], ["N", "2i", 0.1389, 0.0207, 0.599], ["N", "2i", 0.226, 0.7582, 0.95], ["N", "2i", 0.4734, 0.7913, 0.5065]], "relaxed_in": "r²SCAN+rVV10", "starting_structure": "a measured one from the Crystallography Open Database"}, "values": {"band_gap_eV": 2.61, "gap_type": "indirect", "valence_top_at": "zone-boundary point k = (0.5, 0, 0.5)", "conduction_bottom_at": "near k = (0.2, 0.33, −0.13)", "least_direct_gap_eV": 2.68, "least_direct_gap_at": "zone-boundary point k = (0, 0.5, 0.5)", "band_gap_with_spin_orbit_eV": 2.61}, "ground_state": {"method": "r²SCAN+rVV10", "program": "dft", "energy_above_hull_meV_per_atom": 320, "band_gap_eV": 1.69, "magnetic_order": "none"}, "notes_on_the_results": {"notes": ["Spin–orbit coupling doesn't change the gap in r²SCAN on this structure, and so is taken not to change HSE06's.", "The remaining notes are on the crystal's structure and ground state.", "Its volume ends 8% smaller than in the measured structure from which it began. The calculation leaves out thermal and zero-point expansion."]}, "run_times": {"this_property": ["HSE06 single point with band energies (78 atoms, 12 k-points, bands at 8 k-points): 1.7 min on 32 vCPUs (Intel Xeon).", "r²SCAN single point, 2 runs (78 atoms): 18 s (18 k-points) and 47 s (60 k-points) on 16 vCPUs (Intel Xeon).", "r²SCAN single point with band energies, 2 runs (78 atoms, 18 k-points): 45 s (bands at 60 k-points) and 49 s (bands at 70 k-points) on 16 vCPUs (Intel Xeon).", "r²SCAN+SOC single point with band energies (78 atoms, 18 k-points, with a search for the band edges over many further k-points): 72 s on 16 vCPUs (Intel Xeon).", "Together these used 1.9 vCPU-hours.", "Of these, the runs added for a study of the band edges with spin–orbit coupling (methods run: r²SCAN, r²SCAN+SOC) used 62 vCPU-minutes.", "A calculation may also rest on runs that weren't added for it."]}}